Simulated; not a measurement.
{"material": "amorphous Ta₀.₈Hf₀.₂O₂.₀₆N₀.₂₃ on GaN", "family": "amorphous insulators on GaN and silicon carbide", "design": {"channel": "GaN", "host": "Ta", "guest": "Hf", "share": 0.2, "nitrogen": 0.1}, "what": "one periodic stack of amorphous Ta₀.₈Hf₀.₂O₂.₀₆N₀.₂₃ and GaN(0001), with two interfaces", "formula": "Ga120Hf6Ta24H18N128O69", "method": "Quenched from the melt with the learned potential PET-MAD, and partly relaxed in r²SCAN with the channel's inner planes held. The barriers use this stack's line-up, HSE06 edges for the channel, and dielectric-dependent PBE0 edges for the vibrating glass. The channel is two mirrored halves, whose backs are capped with hydrogen and face each other across a gap.", "check_against_measurements": {"summary": "Barriers for holes were compared with 18 photoemission values from three groups, mostly of simple oxides on GaN. A change of insulator within one group's values was 0.63 eV off, against 1.03 eV for predicting no change, but among the metal oxides alone it was hardly better than predicting no change. Barriers for electrons failed the same check (1.6 eV off, no better than no change), and oxynitrides, the interface's own dipole and the other properties are unchecked.", "properties": {"barrier for holes": {"bar": "missed, with an error in a change of 0.63 eV, where 0.5 was allowed and predicting no change gives 1.03", "least_change_taken_as_resolved": "0.65 eV"}}, "failed": {"barrier for electrons": "an error in a change of 1.63 eV, against a bar of 0.50 and 1.60 for predicting no change"}}, "known_limit": "Against 12 measured cases on GaN and SiC, ten of this method's conduction edges were within about 0.8 eV, as often high as low. MgO's was about 3 eV too low, and that of an oxide of Al and Ti 1.5 eV too high. So a change in the barrier for electrons between insulators was no better than predicting none.", "caveats": ["By our own rule, a cell is partly crystallised if its cations' strongest Bragg peak is over half a perfect crystal's. Glassy ones have 0.15 to 0.4 of it, and some lie between.", "The hybrid's gaps of these glasses can miss those of real films by about 2 eV either way. Silica's is 9.9 eV against a measured 8.9 (Afanas'ev and Stesmans, 2000), and MgO's barriers on GaN are 2.3 eV for holes and 0.1 for electrons, against a measured 1.2 and 2.8 (Supardan and colleagues, 2019)."], "against_photoemission": "This very pair wasn't compared. In the check's Ta₂O₅ on GaN, the insulator's conduction edge over the channel's valence edge is 0.78 eV above one group's measured value, and the barrier for holes is 0.44 eV above one group's measured value. Nitrogen moves the valence edge, and this design may miss by another amount.", "quench_ps": 13.8, "partly_crystallised": false, "strongest_bragg_peak_of_the_cations": 0.42, "barriers_ev": {"electrons": 0.963, "holes": 0.945}, "r2scan_gap_at_one_k_point_ev": 2.397, "largest_force_left_ev_angstrom": 0.111, "structure_from_learned_potential": {"lattice_angstrom": [[9.567, 5.524, 0.0], [-9.567, 5.524, 0.0], [0.0, 0.0, 45.011]], "sites_fractional": [["Ga", 0.0006, 0.496, 0.6221], ["Ga", 0.1638, 0.8261, 0.622], ["Ga", 0.9959, 0.9901, 0.6243], ["Ga", 0.1676, 0.3306, 0.6227], ["Ga", 0.3348, 0.6657, 0.6219], ["Ga", 0.3268, 0.1566, 0.6229], ["Ga", 0.4974, 0.4926, 0.624], ["Ga", 0.6637, 0.8281, 0.6223], ["Ga", 0.4994, 0.0008, 0.6262], ["Ga", 0.6685, 0.3308, 0.6219], ["Ga", 0.8298, 0.661, 0.6229], ["Ga", 0.8323, 0.1634, 0.6205], ["N", 0.1668, 0.6627, 0.6078], ["N", 0.332, 0.9937, 0.6095], ["N", 0.1609, 0.1589, 0.6092], ["N", 0.3349, 0.4986, 0.609], ["N", 0.5005, 0.8361, 0.6099], ["N", 0.4962, 0.3245, 0.6093], ["N", 0.6615, 0.6597, 0.6085], ["N", 0.833, 0.9954, 0.6092], ["N", 0.6626, 0.1617, 0.6086], ["N", 0.8346, 0.4982, 0.6081], ["N", 0.9974, 0.8265, 0.6086], ["N", 0.0022, 0.33, 0.6081], ["Ga", 0.1665, 0.6662, 0.5651], ["Ga", 0.3339, 0.9993, 0.566], ["Ga", 0.1655, 0.1652, 0.5659], ["Ga", 0.334, 0.4999, 0.5657], ["Ga", 0.5003, 0.8348, 0.5661], ["Ga", 0.4994, 0.3323, 0.5659], ["Ga", 0.6658, 0.6653, 0.5656], ["Ga", 0.8339, 0.9992, 0.5657], ["Ga", 0.6652, 0.1656, 0.5655], ["Ga", 0.8338, 0.5003, 0.5653], ["Ga", 0.9996, 0.8325, 0.5656], ["Ga", 0.0009, 0.3334, 0.5652], ["N", 0.0, 0.5, 0.5514], ["N", 0.1667, 0.8333, 0.5514], ["N", 0.0, 0.0, 0.5514], ["N", 0.1667, 0.3333, 0.5514], ["N", 0.3333, 0.6667, 0.5514], ["N", 0.3333, 0.1667, 0.5514], ["N", 0.5, 0.5, 0.5514], ["N", 0.6667, 0.8333, 0.5514], ["N", 0.5, 0.0, 0.5514], ["N", 0.6667, 0.3333, 0.5514], ["N", 0.8333, 0.6667, 0.5514], ["N", 0.8333, 0.1667, 0.5514], ["Ga", 0.0, 0.5, 0.5079], ["Ga", 0.1667, 0.8333, 0.5079], ["Ga", 0.0, 0.0, 0.5079], ["Ga", 0.1667, 0.3333, 0.5079], ["Ga", 0.3333, 0.6667, 0.5079], ["Ga", 0.3333, 0.1667, 0.5079], ["Ga", 0.5, 0.5, 0.5079], ["Ga", 0.6667, 0.8333, 0.5079], ["Ga", 0.5, 0.0, 0.5079], ["Ga", 0.6667, 0.3333, 0.5079], ["Ga", 0.8333, 0.6667, 0.5079], ["Ga", 0.8333, 0.1667, 0.5079], ["N", 0.1667, 0.6667, 0.4937], ["N", 0.3333, 1.0, 0.4937], ["N", 0.1667, 0.1667, 0.4937], ["N", 0.3333, 0.5, 0.4937], ["N", 0.5, 0.8333, 0.4937], ["N", 0.5, 0.3333, 0.4937], ["N", 0.6667, 0.6667, 0.4937], ["N", 0.8333, 1.0, 0.4937], ["N", 0.6667, 0.1667, 0.4937], ["N", 0.8333, 0.5, 0.4937], ["N", 0.0, 0.8333, 0.4937], ["N", 1.0, 0.3333, 0.4937], ["Ga", 0.1667, 0.6667, 0.4502], ["Ga", 0.3333, 1.0, 0.4502], ["Ga", 0.1667, 0.1667, 0.4502], ["Ga", 0.3333, 0.5, 0.4502], ["Ga", 0.5, 0.8333, 0.4502], ["Ga", 0.5, 0.3333, 0.4502], ["Ga", 0.6667, 0.6667, 0.4502], ["Ga", 0.8333, 1.0, 0.4502], ["Ga", 0.6667, 0.1667, 0.4502], ["Ga", 0.8333, 0.5, 0.4502], ["Ga", 0.0, 0.8333, 0.4502], ["Ga", 1.0, 0.3333, 0.4502], ["N", 0.0, 0.5, 0.436], ["N", 0.1667, 0.8333, 0.436], ["N", 0.0, 0.0, 0.436], ["N", 0.1667, 0.3333, 0.436], ["N", 0.3333, 0.6667, 0.436], ["N", 0.3333, 0.1667, 0.436], ["N", 0.5, 0.5, 0.436], ["N", 0.6667, 0.8333, 0.436], ["N", 0.5, 0.0, 0.436], ["N", 0.6667, 0.3333, 0.436], ["N", 0.8333, 0.6667, 0.436], ["N", 0.8333, 0.1667, 0.436], ["Ga", 0.0, 0.5, 0.3925], ["Ga", 0.1667, 0.8333, 0.3925], ["Ga", 0.0, 0.0, 0.3925], ["Ga", 0.1667, 0.3333, 0.3925], ["Ga", 0.3333, 0.6667, 0.3925], ["Ga", 0.3333, 0.1667, 0.3925], ["Ga", 0.5, 0.5, 0.3925], ["Ga", 0.6667, 0.8333, 0.3925], ["Ga", 0.5, 0.0, 0.3925], ["Ga", 0.6667, 0.3333, 0.3925], ["Ga", 0.8333, 0.6667, 0.3925], ["Ga", 0.8333, 0.1667, 0.3925], ["N", 0.1667, 0.6667, 0.3783], ["N", 0.3333, 1.0, 0.3783], ["N", 0.1667, 0.1667, 0.3783], ["N", 0.3333, 0.5, 0.3783], ["N", 0.5, 0.8333, 0.3783], ["N", 0.5, 0.3333, 0.3783], ["N", 0.6667, 0.6667, 0.3783], ["N", 0.8333, 1.0, 0.3783], ["N", 0.6667, 0.1667, 0.3783], ["N", 0.8333, 0.5, 0.3783], ["N", 0.0, 0.8333, 0.3783], ["N", 1.0, 0.3333, 0.3783], ["H", 0.3333, 1.0, 0.3557], ["H", 0.1667, 0.1667, 0.3557], ["H", 0.3333, 0.5, 0.3557], ["H", 0.5, 0.8333, 0.3557], ["H", 0.6667, 0.6667, 0.3557], ["H", 0.6667, 0.1667, 0.3557], ["H", 0.8333, 0.5, 0.3557], ["H", 0.0, 0.8333, 0.3557], ["H", 1.0, 0.3333, 0.3557], ["Ga", 0.9997, 0.5044, 0.9993], ["Ga", 0.1714, 0.8363, 0.001], ["Ga", 0.0101, 0.0019, 0.9967], ["Ga", 0.1743, 0.341, 0.9982], ["Ga", 0.338, 0.6703, 0.0017], ["Ga", 0.3368, 0.1757, 0.0016], ["Ga", 0.504, 0.5054, 0.0011], ["Ga", 0.6687, 0.8362, 0.0051], ["Ga", 0.503, 0.0036, 0.0014], ["Ga", 0.6635, 0.3366, 0.9962], ["Ga", 0.837, 0.6721, 0.0006], ["Ga", 0.839, 0.172, 0.0008], ["N", 0.1683, 0.6678, 0.0142], ["N", 0.3381, 0.007, 0.0143], ["N", 0.1665, 0.1712, 0.0135], ["N", 0.3363, 0.5026, 0.0154], ["N", 0.5018, 0.8381, 0.0161], ["N", 0.5057, 0.34, 0.0151], ["N", 0.6713, 0.6709, 0.0161], ["N", 0.843, 0.005, 0.0136], ["N", 0.6709, 0.1739, 0.0133], ["N", 0.8309, 0.5004, 0.0138], ["N", 0.0046, 0.837, 0.0143], ["N", 0.0054, 0.3392, 0.0127], ["Ga", 0.1663, 0.6663, 0.0576], ["Ga", 0.334, 0.0011, 0.0578], ["Ga", 0.1659, 0.1673, 0.057], ["Ga", 0.3335, 0.4996, 0.0579], ["Ga", 0.4995, 0.8337, 0.0588], ["Ga", 0.5019, 0.3346, 0.0578], ["Ga", 0.6672, 0.6661, 0.0586], ["Ga", 0.8365, 0.0016, 0.0575], ["Ga", 0.6675, 0.1689, 0.0571], ["Ga", 0.8321, 0.4993, 0.057], ["Ga", 0.0002, 0.8341, 0.0574], ["Ga", 0.0017, 0.3349, 0.057], ["N", 0.0, 0.5, 0.0719], ["N", 0.1667, 0.8333, 0.0719], ["N", 0.0, 0.0, 0.0719], ["N", 0.1667, 0.3333, 0.0719], ["N", 0.3333, 0.6667, 0.0719], ["N", 0.3333, 0.1667, 0.0719], ["N", 0.5, 0.5, 0.0719], ["N", 0.6667, 0.8333, 0.0719], ["N", 0.5, 0.0, 0.0719], ["N", 0.6667, 0.3333, 0.0719], ["N", 0.8333, 0.6667, 0.0719], ["N", 0.8333, 0.1667, 0.0719], ["Ga", 0.0, 0.5, 0.1154], ["Ga", 0.1667, 0.8333, 0.1154], ["Ga", 0.0, 0.0, 0.1154], ["Ga", 0.1667, 0.3333, 0.1154], ["Ga", 0.3333, 0.6667, 0.1154], ["Ga", 0.3333, 0.1667, 0.1154], ["Ga", 0.5, 0.5, 0.1154], ["Ga", 0.6667, 0.8333, 0.1154], ["Ga", 0.5, 0.0, 0.1154], ["Ga", 0.6667, 0.3333, 0.1154], ["Ga", 0.8333, 0.6667, 0.1154], ["Ga", 0.8333, 0.1667, 0.1154], ["N", 0.1667, 0.6667, 0.1296], ["N", 0.3333, 1.0, 0.1296], ["N", 0.1667, 0.1667, 0.1296], ["N", 0.3333, 0.5, 0.1296], ["N", 0.5, 0.8333, 0.1296], ["N", 0.5, 0.3333, 0.1296], ["N", 0.6667, 0.6667, 0.1296], ["N", 0.8333, 1.0, 0.1296], ["N", 0.6667, 0.1667, 0.1296], ["N", 0.8333, 0.5, 0.1296], ["N", 0.0, 0.8333, 0.1296], ["N", 1.0, 0.3333, 0.1296], ["Ga", 0.1667, 0.6667, 0.1731], ["Ga", 0.3333, 1.0, 0.1731], ["Ga", 0.1667, 0.1667, 0.1731], ["Ga", 0.3333, 0.5, 0.1731], ["Ga", 0.5, 0.8333, 0.1731], ["Ga", 0.5, 0.3333, 0.1731], ["Ga", 0.6667, 0.6667, 0.1731], ["Ga", 0.8333, 1.0, 0.1731], ["Ga", 0.6667, 0.1667, 0.1731], ["Ga", 0.8333, 0.5, 0.1731], ["Ga", 0.0, 0.8333, 0.1731], ["Ga", 1.0, 0.3333, 0.1731], ["N", 0.0, 0.5, 0.1873], ["N", 0.1667, 0.8333, 0.1873], ["N", 0.0, 0.0, 0.1873], ["N", 0.1667, 0.3333, 0.1873], ["N", 0.3333, 0.6667, 0.1873], ["N", 0.3333, 0.1667, 0.1873], ["N", 0.5, 0.5, 0.1873], ["N", 0.6667, 0.8333, 0.1873], ["N", 0.5, 0.0, 0.1873], ["N", 0.6667, 0.3333, 0.1873], ["N", 0.8333, 0.6667, 0.1873], ["N", 0.8333, 0.1667, 0.1873], ["Ga", 0.0, 0.5, 0.2308], ["Ga", 0.1667, 0.8333, 0.2308], ["Ga", 0.0, 0.0, 0.2308], ["Ga", 0.1667, 0.3333, 0.2308], ["Ga", 0.3333, 0.6667, 0.2308], ["Ga", 0.3333, 0.1667, 0.2308], ["Ga", 0.5, 0.5, 0.2308], ["Ga", 0.6667, 0.8333, 0.2308], ["Ga", 0.5, 0.0, 0.2308], ["Ga", 0.6667, 0.3333, 0.2308], ["Ga", 0.8333, 0.6667, 0.2308], ["Ga", 0.8333, 0.1667, 0.2308], ["N", 0.1667, 0.6667, 0.245], ["N", 0.3333, 1.0, 0.245], ["N", 0.1667, 0.1667, 0.245], ["N", 0.3333, 0.5, 0.245], ["N", 0.5, 0.8333, 0.245], ["N", 0.5, 0.3333, 0.245], ["N", 0.6667, 0.6667, 0.245], ["N", 0.8333, 1.0, 0.245], ["N", 0.6667, 0.1667, 0.245], ["N", 0.8333, 0.5, 0.245], ["N", 0.0, 0.8333, 0.245], ["N", 1.0, 0.3333, 0.245], ["H", 0.3333, 1.0, 0.2677], ["H", 0.1667, 0.1667, 0.2677], ["H", 0.3333, 0.5, 0.2677], ["H", 0.5, 0.8333, 0.2677], ["H", 0.6667, 0.6667, 0.2677], ["H", 0.6667, 0.1667, 0.2677], ["H", 0.8333, 0.5, 0.2677], ["H", 0.0, 0.8333, 0.2677], ["H", 1.0, 0.3333, 0.2677], ["O", 0.1969, 0.854, 0.961], ["O", 0.3273, 0.0876, 0.9182], ["Ta", 0.0028, 0.3215, 0.8642], ["O", 0.8328, 0.9798, 0.7097], ["O", 0.4126, 0.3687, 0.8495], ["O", 0.6937, 0.5684, 0.9092], ["O", 0.3609, 0.2326, 0.9629], ["O", 0.5468, 0.266, 0.8887], ["Ta", 0.4664, 0.2823, 0.9286], ["O", 0.1588, 0.8091, 0.6636], ["O", 0.1549, 0.7578, 0.7179], ["O", 0.4882, 0.2784, 0.7041], ["O", 0.3468, 0.821, 0.7999], ["Ta", 0.2695, 0.4827, 0.746], ["O", 0.7643, 0.682, 0.8052], ["O", 0.9594, 0.8211, 0.7176], ["O", 0.2854, 0.1217, 0.6638], ["O", 0.7291, 0.9665, 0.8476], ["N", 0.6474, 0.346, 0.9519], ["N", 0.4735, 0.628, 0.8347], ["O", 0.8554, 0.5047, 0.708], ["O", 0.6649, 0.4747, 0.8494], ["O", 0.5346, 0.998, 0.9608], ["Ta", 0.5031, 0.1003, 0.7056], ["Ta", 0.1176, 0.6496, 0.8128], ["O", 0.2647, 0.5966, 0.9071], ["N", 0.9718, 0.979, 0.8207], ["N", 0.1428, 0.1387, 0.7103], ["O", 0.6397, 0.049, 0.9032], ["O", 0.9774, 0.9348, 0.6645], ["Ta", 0.8202, 0.5155, 0.9385], ["O", 0.1165, 0.8141, 0.8283], ["O", 0.693, 0.2216, 0.7127], ["Ta", 0.0355, 0.183, 0.794], ["O", 0.5263, 0.0781, 0.8448], ["O", 0.4908, 0.4476, 0.6642], ["O", 0.9652, 0.5089, 0.9592], ["O", 0.2073, 0.3301, 0.6624], ["O", 0.3584, 0.4259, 0.7199], ["Hf", 0.9384, 0.6487, 0.7388], ["O", 0.794, 0.6508, 0.6632], ["O", 0.0182, 0.3956, 0.9009], ["O", 0.6719, 0.8196, 0.6627], ["O", 0.9115, 0.5486, 0.9017], ["Ta", 0.9854, 0.1385, 0.7274], ["O", 0.6338, 0.8443, 0.7933], ["Ta", 0.8849, 0.9443, 0.8809], ["O", 0.0329, 0.9356, 0.8952], ["Ta", 0.6681, 0.6875, 0.9388], ["O", 0.2308, 0.9811, 0.7798], ["O", 0.7626, 0.7661, 0.8607], ["O", 0.7792, 0.9085, 0.9146], ["O", 0.1829, 0.5368, 0.7162], ["O", 0.963, 0.2593, 0.8195], ["Hf", 0.7447, 0.488, 0.8067], ["O", 0.953, 0.141, 0.8775], ["N", 0.5189, 0.5483, 0.9601], ["N", 0.8266, 0.6759, 0.9582], ["O", 0.5835, 0.2929, 0.8087], ["Ta", 0.1572, 0.941, 0.9306], ["O", 0.0945, 0.6892, 0.7713], ["O", 0.8294, 0.1514, 0.9589], ["O", 0.3106, 0.1028, 0.8433], ["O", 0.9321, 0.5115, 0.8124], ["O", 0.1035, 0.5817, 0.8556], ["Ta", 0.7957, 0.8112, 0.6889], ["O", 0.2078, 0.3837, 0.9577], ["Ta", 0.677, 0.091, 0.8631], ["O", 0.9193, 0.0435, 0.7657], ["O", 0.214, 0.2216, 0.8073], ["Ta", 0.4395, 0.7164, 0.796], ["Hf", 0.5635, 0.5523, 0.8747], ["O", 0.305, 0.0165, 0.7204], ["Ta", 0.505, 0.2533, 0.8477], ["N", 0.0163, 0.4948, 0.6641], ["Hf", 0.1371, 0.9418, 0.6932], ["Ta", 0.6819, 0.0035, 0.9414], ["Ta", 0.1673, 0.9985, 0.8167], ["Ta", 0.3278, 0.4459, 0.8242], ["O", 0.7818, 0.5322, 0.7639], ["O", 0.157, 0.7935, 0.9051], ["O", 0.1918, 0.3948, 0.8544], ["Ta", 0.3068, 0.2822, 0.6884], ["O", 0.0581, 0.9978, 0.9566], ["O", 0.4944, 0.0293, 0.6677], ["O", 0.7067, 0.3581, 0.6622], ["O", 0.8047, 0.2782, 0.8588], ["O", 0.3947, 0.5102, 0.7819], ["Hf", 0.2961, 0.8665, 0.7534], ["Ta", 0.1062, 0.6097, 0.8963], ["O", 0.6856, 0.6493, 0.7124], ["O", 0.5332, 0.6721, 0.9075], ["Ta", 0.1703, 0.6429, 0.6839], ["O", 0.9576, 0.2801, 0.7119], ["N", 0.1109, 0.31, 0.76], ["Ta", 0.7727, 0.8385, 0.8196], ["O", 0.3569, 0.6725, 0.9615], ["O", 0.4111, 0.4023, 0.909], ["O", 0.3645, 0.6934, 0.7553], ["O", 0.4888, 0.9712, 0.7358], ["Hf", 0.656, 0.4768, 0.6901], ["O", 0.3273, 0.6805, 0.6628], ["Ta", 0.853, 0.33, 0.6861], ["O", 0.8278, 0.1907, 0.6601], ["O", 0.672, 0.8456, 0.9632], ["O", 0.2226, 0.5537, 0.8071], ["Ta", 0.3465, 0.534, 0.9366]]}, "structure_after_r2scan": {"lattice_angstrom": [[9.567, 5.524, 0.0], [-9.567, 5.524, 0.0], [0.0, 0.0, 45.011]], "sites_fractional": [["Ga", 0.9994, 0.4958, 0.6222], ["Ga", 0.1626, 0.8264, 0.6219], ["Ga", 0.9945, 0.9902, 0.6241], ["Ga", 0.1665, 0.3305, 0.6227], ["Ga", 0.3333, 0.6657, 0.6221], ["Ga", 0.3257, 0.157, 0.6232], ["Ga", 0.4962, 0.493, 0.6242], ["Ga", 0.6621, 0.8279, 0.6224], ["Ga", 0.4981, 0.0011, 0.6263], ["Ga", 0.6669, 0.3308, 0.6219], ["Ga", 0.8284, 0.6609, 0.623], ["Ga", 0.8309, 0.1638, 0.6207], ["N", 0.1657, 0.6628, 0.6079], ["N", 0.331, 0.9943, 0.6096], ["N", 0.1601, 0.159, 0.6093], ["N", 0.334, 0.4989, 0.6092], ["N", 0.4991, 0.8361, 0.61], ["N", 0.495, 0.3249, 0.6095], ["N", 0.6606, 0.6599, 0.6087], ["N", 0.8314, 0.9955, 0.6094], ["N", 0.6613, 0.1619, 0.6086], ["N", 0.8333, 0.4982, 0.6082], ["N", 0.9961, 0.8265, 0.6086], ["N", 0.0012, 0.33, 0.6082], ["Ga", 0.1664, 0.6662, 0.5652], ["Ga", 0.3339, 0.9995, 0.566], ["Ga", 0.1655, 0.1654, 0.5659], ["Ga", 0.334, 0.5001, 0.5658], ["Ga", 0.5, 0.8348, 0.5662], ["Ga", 0.4993, 0.3323, 0.566], ["Ga", 0.6657, 0.6654, 0.5657], ["Ga", 0.8337, 0.9993, 0.5658], ["Ga", 0.6649, 0.1656, 0.5656], ["Ga", 0.8337, 0.5004, 0.5654], ["Ga", 0.9993, 0.8324, 0.5656], ["Ga", 0.0008, 0.3335, 0.5653], ["N", 0.0, 0.5, 0.5514], ["N", 0.1667, 0.8333, 0.5514], ["N", 0.0, 0.0, 0.5514], ["N", 0.1667, 0.3333, 0.5514], ["N", 0.3333, 0.6667, 0.5514], ["N", 0.3333, 0.1667, 0.5514], ["N", 0.5, 0.5, 0.5514], ["N", 0.6667, 0.8333, 0.5514], ["N", 0.5, 0.0, 0.5514], ["N", 0.6667, 0.3333, 0.5514], ["N", 0.8333, 0.6667, 0.5514], ["N", 0.8333, 0.1667, 0.5514], ["Ga", 0.0, 0.5, 0.5079], ["Ga", 0.1667, 0.8333, 0.5079], ["Ga", 0.0, 0.0, 0.5079], ["Ga", 0.1667, 0.3333, 0.5079], ["Ga", 0.3333, 0.6667, 0.5079], ["Ga", 0.3333, 0.1667, 0.5079], ["Ga", 0.5, 0.5, 0.5079], ["Ga", 0.6667, 0.8333, 0.5079], ["Ga", 0.5, 0.0, 0.5079], ["Ga", 0.6667, 0.3333, 0.5079], ["Ga", 0.8333, 0.6667, 0.5079], ["Ga", 0.8333, 0.1667, 0.5079], ["N", 0.1667, 0.6667, 0.4937], ["N", 0.3333, 1.0, 0.4937], ["N", 0.1667, 0.1667, 0.4937], ["N", 0.3333, 0.5, 0.4937], ["N", 0.5, 0.8333, 0.4937], ["N", 0.5, 0.3333, 0.4937], ["N", 0.6667, 0.6667, 0.4937], ["N", 0.8333, 1.0, 0.4937], ["N", 0.6667, 0.1667, 0.4937], ["N", 0.8333, 0.5, 0.4937], ["N", 0.0, 0.8333, 0.4937], ["N", 1.0, 0.3333, 0.4937], ["Ga", 0.1667, 0.6667, 0.4502], ["Ga", 0.3333, 1.0, 0.4502], ["Ga", 0.1667, 0.1667, 0.4502], ["Ga", 0.3333, 0.5, 0.4502], ["Ga", 0.5, 0.8333, 0.4502], ["Ga", 0.5, 0.3333, 0.4502], ["Ga", 0.6667, 0.6667, 0.4502], ["Ga", 0.8333, 1.0, 0.4502], ["Ga", 0.6667, 0.1667, 0.4502], ["Ga", 0.8333, 0.5, 0.4502], ["Ga", 0.0, 0.8333, 0.4502], ["Ga", 1.0, 0.3333, 0.4502], ["N", 0.0, 0.5, 0.436], ["N", 0.1667, 0.8333, 0.436], ["N", 0.0, 0.0, 0.436], ["N", 0.1667, 0.3333, 0.436], ["N", 0.3333, 0.6667, 0.436], ["N", 0.3333, 0.1667, 0.436], ["N", 0.5, 0.5, 0.436], ["N", 0.6667, 0.8333, 0.436], ["N", 0.5, 0.0, 0.436], ["N", 0.6667, 0.3333, 0.436], ["N", 0.8333, 0.6667, 0.436], ["N", 0.8333, 0.1667, 0.436], ["Ga", 0.0, 0.5, 0.3925], ["Ga", 0.1667, 0.8333, 0.3925], ["Ga", 0.0, 0.0, 0.3925], ["Ga", 0.1667, 0.3333, 0.3925], ["Ga", 0.3333, 0.6667, 0.3925], ["Ga", 0.3333, 0.1667, 0.3925], ["Ga", 0.5, 0.5, 0.3925], ["Ga", 0.6667, 0.8333, 0.3925], ["Ga", 0.5, 0.0, 0.3925], ["Ga", 0.6667, 0.3333, 0.3925], ["Ga", 0.8333, 0.6667, 0.3925], ["Ga", 0.8333, 0.1667, 0.3925], ["N", 0.1667, 0.6667, 0.3783], ["N", 0.3333, 1.0, 0.3783], ["N", 0.1667, 0.1667, 0.3783], ["N", 0.3333, 0.5, 0.3783], ["N", 0.5, 0.8333, 0.3783], ["N", 0.5, 0.3333, 0.3783], ["N", 0.6667, 0.6667, 0.3783], ["N", 0.8333, 1.0, 0.3783], ["N", 0.6667, 0.1667, 0.3783], ["N", 0.8333, 0.5, 0.3783], ["N", 0.0, 0.8333, 0.3783], ["N", 1.0, 0.3333, 0.3783], ["H", 0.3333, 1.0, 0.3557], ["H", 0.1667, 0.1667, 0.3557], ["H", 0.3333, 0.5, 0.3557], ["H", 0.5, 0.8333, 0.3557], ["H", 0.6667, 0.6667, 0.3557], ["H", 0.6667, 0.1667, 0.3557], ["H", 0.8333, 0.5, 0.3557], ["H", 0.0, 0.8333, 0.3557], ["H", 1.0, 0.3333, 0.3557], ["Ga", 0.9987, 0.5048, 0.9986], ["Ga", 0.1714, 0.8383, 0.0021], ["Ga", 0.0089, 0.0022, 0.997], ["Ga", 0.1724, 0.3397, 0.9986], ["Ga", 0.3368, 0.67, 0.0017], ["Ga", 0.3372, 0.1753, 0.0017], ["Ga", 0.5024, 0.5052, 0.0013], ["Ga", 0.6679, 0.8366, 0.0053], ["Ga", 0.5014, 0.0032, 0.0022], ["Ga", 0.6634, 0.3371, 0.9955], ["Ga", 0.8359, 0.6719, 0.0001], ["Ga", 0.8365, 0.1711, 0.0004], ["N", 0.1671, 0.6678, 0.014], ["N", 0.3384, 0.0083, 0.0152], ["N", 0.167, 0.1712, 0.0136], ["N", 0.3348, 0.5024, 0.0155], ["N", 0.5005, 0.837, 0.0164], ["N", 0.506, 0.3404, 0.0149], ["N", 0.6707, 0.6711, 0.016], ["N", 0.842, 0.0056, 0.0136], ["N", 0.6702, 0.1745, 0.0133], ["N", 0.8309, 0.5009, 0.0134], ["N", 0.0029, 0.8368, 0.0144], ["N", 0.0035, 0.3389, 0.0124], ["Ga", 0.166, 0.666, 0.0575], ["Ga", 0.3342, 0.0015, 0.0582], ["Ga", 0.1661, 0.1672, 0.0571], ["Ga", 0.3334, 0.4996, 0.058], ["Ga", 0.4992, 0.8335, 0.0589], ["Ga", 0.5021, 0.3346, 0.0576], ["Ga", 0.6673, 0.6661, 0.0585], ["Ga", 0.8364, 0.0019, 0.0575], ["Ga", 0.6675, 0.1692, 0.057], ["Ga", 0.832, 0.4993, 0.0567], ["Ga", 0.9996, 0.8339, 0.0575], ["Ga", 0.0012, 0.3348, 0.0568], ["N", 0.0, 0.5, 0.0719], ["N", 0.1667, 0.8333, 0.0719], ["N", 0.0, 0.0, 0.0719], ["N", 0.1667, 0.3333, 0.0719], ["N", 0.3333, 0.6667, 0.0719], ["N", 0.3333, 0.1667, 0.0719], ["N", 0.5, 0.5, 0.0719], ["N", 0.6667, 0.8333, 0.0719], ["N", 0.5, 0.0, 0.0719], ["N", 0.6667, 0.3333, 0.0719], ["N", 0.8333, 0.6667, 0.0719], ["N", 0.8333, 0.1667, 0.0719], ["Ga", 0.0, 0.5, 0.1154], ["Ga", 0.1667, 0.8333, 0.1154], ["Ga", 0.0, 0.0, 0.1154], ["Ga", 0.1667, 0.3333, 0.1154], ["Ga", 0.3333, 0.6667, 0.1154], ["Ga", 0.3333, 0.1667, 0.1154], ["Ga", 0.5, 0.5, 0.1154], ["Ga", 0.6667, 0.8333, 0.1154], ["Ga", 0.5, 0.0, 0.1154], ["Ga", 0.6667, 0.3333, 0.1154], ["Ga", 0.8333, 0.6667, 0.1154], ["Ga", 0.8333, 0.1667, 0.1154], ["N", 0.1667, 0.6667, 0.1296], ["N", 0.3333, 1.0, 0.1296], ["N", 0.1667, 0.1667, 0.1296], ["N", 0.3333, 0.5, 0.1296], ["N", 0.5, 0.8333, 0.1296], ["N", 0.5, 0.3333, 0.1296], ["N", 0.6667, 0.6667, 0.1296], ["N", 0.8333, 1.0, 0.1296], ["N", 0.6667, 0.1667, 0.1296], ["N", 0.8333, 0.5, 0.1296], ["N", 0.0, 0.8333, 0.1296], ["N", 1.0, 0.3333, 0.1296], ["Ga", 0.1667, 0.6667, 0.1731], ["Ga", 0.3333, 1.0, 0.1731], ["Ga", 0.1667, 0.1667, 0.1731], ["Ga", 0.3333, 0.5, 0.1731], ["Ga", 0.5, 0.8333, 0.1731], ["Ga", 0.5, 0.3333, 0.1731], ["Ga", 0.6667, 0.6667, 0.1731], ["Ga", 0.8333, 1.0, 0.1731], ["Ga", 0.6667, 0.1667, 0.1731], ["Ga", 0.8333, 0.5, 0.1731], ["Ga", 0.0, 0.8333, 0.1731], ["Ga", 1.0, 0.3333, 0.1731], ["N", 0.0, 0.5, 0.1873], ["N", 0.1667, 0.8333, 0.1873], ["N", 0.0, 0.0, 0.1873], ["N", 0.1667, 0.3333, 0.1873], ["N", 0.3333, 0.6667, 0.1873], ["N", 0.3333, 0.1667, 0.1873], ["N", 0.5, 0.5, 0.1873], ["N", 0.6667, 0.8333, 0.1873], ["N", 0.5, 0.0, 0.1873], ["N", 0.6667, 0.3333, 0.1873], ["N", 0.8333, 0.6667, 0.1873], ["N", 0.8333, 0.1667, 0.1873], ["Ga", 0.0, 0.5, 0.2308], ["Ga", 0.1667, 0.8333, 0.2308], ["Ga", 0.0, 0.0, 0.2308], ["Ga", 0.1667, 0.3333, 0.2308], ["Ga", 0.3333, 0.6667, 0.2308], ["Ga", 0.3333, 0.1667, 0.2308], ["Ga", 0.5, 0.5, 0.2308], ["Ga", 0.6667, 0.8333, 0.2308], ["Ga", 0.5, 0.0, 0.2308], ["Ga", 0.6667, 0.3333, 0.2308], ["Ga", 0.8333, 0.6667, 0.2308], ["Ga", 0.8333, 0.1667, 0.2308], ["N", 0.1667, 0.6667, 0.245], ["N", 0.3333, 1.0, 0.245], ["N", 0.1667, 0.1667, 0.245], ["N", 0.3333, 0.5, 0.245], ["N", 0.5, 0.8333, 0.245], ["N", 0.5, 0.3333, 0.245], ["N", 0.6667, 0.6667, 0.245], ["N", 0.8333, 1.0, 0.245], ["N", 0.6667, 0.1667, 0.245], ["N", 0.8333, 0.5, 0.245], ["N", 0.0, 0.8333, 0.245], ["N", 1.0, 0.3333, 0.245], ["H", 0.3333, 1.0, 0.2677], ["H", 0.1667, 0.1667, 0.2677], ["H", 0.3333, 0.5, 0.2677], ["H", 0.5, 0.8333, 0.2677], ["H", 0.6667, 0.6667, 0.2677], ["H", 0.6667, 0.1667, 0.2677], ["H", 0.8333, 0.5, 0.2677], ["H", 0.0, 0.8333, 0.2677], ["H", 1.0, 0.3333, 0.2677], ["O", 0.2036, 0.8695, 0.9629], ["O", 0.3196, 0.092, 0.917], ["Ta", 0.9805, 0.2945, 0.8627], ["O", 0.8285, 0.9809, 0.7085], ["O", 0.3997, 0.3704, 0.8494], ["O", 0.6831, 0.5591, 0.9093], ["O", 0.3635, 0.2282, 0.9628], ["O", 0.5385, 0.2612, 0.888], ["Ta", 0.466, 0.2845, 0.928], ["O", 0.1554, 0.8103, 0.6633], ["O", 0.1488, 0.7584, 0.7178], ["O", 0.4841, 0.2799, 0.7044], ["O", 0.3385, 0.823, 0.8004], ["Ta", 0.2614, 0.485, 0.7459], ["O", 0.7516, 0.6778, 0.8063], ["O", 0.957, 0.825, 0.7177], ["O", 0.2836, 0.124, 0.6641], ["O", 0.7151, 0.9593, 0.8492], ["N", 0.6493, 0.348, 0.9512], ["N", 0.4632, 0.63, 0.8348], ["O", 0.8495, 0.5027, 0.7089], ["O", 0.6529, 0.4707, 0.8502], ["O", 0.5268, 0.9915, 0.962], ["Ta", 0.4991, 0.1013, 0.7056], ["Ta", 0.1174, 0.6615, 0.8136], ["O", 0.2537, 0.5806, 0.9071], ["N", 0.9565, 0.9782, 0.8196], ["N", 0.1389, 0.1395, 0.7101], ["O", 0.6128, 0.0299, 0.9042], ["O", 0.9735, 0.9346, 0.6643], ["Ta", 0.8217, 0.518, 0.9366], ["O", 0.0992, 0.8222, 0.8261], ["O", 0.6888, 0.2219, 0.7131], ["Ta", 0.0206, 0.1837, 0.7929], ["O", 0.5024, 0.071, 0.8439], ["O", 0.4888, 0.4505, 0.6645], ["O", 0.9638, 0.51, 0.9582], ["O", 0.2044, 0.3321, 0.6625], ["O", 0.3512, 0.4259, 0.7204], ["Hf", 0.9327, 0.6505, 0.7391], ["O", 0.7927, 0.6508, 0.6635], ["O", 0.0052, 0.4029, 0.8945], ["O", 0.6661, 0.8161, 0.6628], ["O", 0.9183, 0.5685, 0.9], ["Ta", 0.9793, 0.1387, 0.7262], ["O", 0.6249, 0.8449, 0.7932], ["Ta", 0.8785, 0.9335, 0.882], ["O", 0.0182, 0.9129, 0.8971], ["Ta", 0.6627, 0.6826, 0.9391], ["O", 0.2273, 0.9899, 0.7788], ["O", 0.7507, 0.7599, 0.8613], ["O", 0.7713, 0.9047, 0.915], ["O", 0.1754, 0.5379, 0.7161], ["O", 0.9382, 0.2509, 0.8185], ["Hf", 0.745, 0.4895, 0.8085], ["O", 0.9626, 0.1324, 0.8794], ["N", 0.5142, 0.5416, 0.9601], ["N", 0.8246, 0.6746, 0.9576], ["O", 0.5813, 0.294, 0.8094], ["Ta", 0.1555, 0.9442, 0.9315], ["O", 0.0874, 0.6952, 0.7714], ["O", 0.8195, 0.1461, 0.9585], ["O", 0.2954, 0.107, 0.8429], ["O", 0.9336, 0.5185, 0.8183], ["O", 0.1582, 0.654, 0.8554], ["Ta", 0.7925, 0.8105, 0.6887], ["O", 0.2022, 0.3758, 0.9581], ["Ta", 0.6432, 0.069, 0.8638], ["O", 0.9142, 0.0443, 0.7643], ["O", 0.1984, 0.2232, 0.8071], ["Ta", 0.43, 0.7174, 0.7955], ["Hf", 0.5549, 0.5527, 0.8743], ["O", 0.3003, 0.0182, 0.7202], ["Ta", 0.4923, 0.2518, 0.8471], ["N", 0.011, 0.4963, 0.6642], ["Hf", 0.1331, 0.9434, 0.6931], ["Ta", 0.6712, 0.996, 0.9417], ["Ta", 0.1574, 0.0055, 0.8151], ["Ta", 0.3161, 0.4474, 0.8237], ["O", 0.7851, 0.5321, 0.7661], ["O", 0.1687, 0.7959, 0.9093], ["O", 0.1701, 0.3949, 0.8515], ["Ta", 0.3032, 0.2843, 0.6886], ["O", 0.0516, 0.9988, 0.9569], ["O", 0.4918, 0.0292, 0.6678], ["O", 0.7013, 0.3577, 0.6623], ["O", 0.782, 0.2507, 0.8607], ["O", 0.3871, 0.5122, 0.7819], ["Hf", 0.2891, 0.8706, 0.7532], ["Ta", 0.1122, 0.6192, 0.8949], ["O", 0.6872, 0.65, 0.7133], ["O", 0.5272, 0.6686, 0.9082], ["Ta", 0.1655, 0.6452, 0.6838], ["O", 0.9557, 0.2838, 0.7114], ["N", 0.1022, 0.3129, 0.7598], ["Ta", 0.7588, 0.8354, 0.8198], ["O", 0.351, 0.6654, 0.9615], ["O", 0.4017, 0.3992, 0.909], ["O", 0.3573, 0.6962, 0.755], ["O", 0.483, 0.9729, 0.736], ["Hf", 0.6525, 0.477, 0.6905], ["O", 0.3221, 0.6799, 0.6629], ["Ta", 0.8477, 0.3306, 0.6862], ["O", 0.8247, 0.1929, 0.6601], ["O", 0.6649, 0.8397, 0.9637], ["O", 0.2141, 0.5562, 0.8057], ["Ta", 0.3392, 0.5257, 0.9368]]}, "definitions": "The barrier for holes is the channel's valence edge less the insulator's, and that for electrons is the insulator's conduction edge less the channel's. By our own rule, the glass's valence edge passes over one filled level for every 20 anions, which in oxides usually puts it 0.2 to 0.7 eV under the highest, and with nitrogen can put it further. Its conduction edge passes over up to as many empty levels that are spread over fewer than ten atoms.", "run_times": ["r²SCAN and HSE06 on the channel's crystal (4 atoms): 11 s on 16 vCPUs (Intel Xeon).", "melt, quench and vibrations of the glass with PET-MAD, 6 runs (99 atoms): 874 to 940 s each on 4 vCPUs (Intel Xeon).", "r²SCAN relaxation of the glass in the DFT code, 6 runs (99 atoms): 133 to 1,050 s each on 16 vCPUs (AMD EPYC, Intel Xeon).", "levels of the glass in the DFT code, once with HSE06 and twice with dielectric-dependent PBE0, 6 runs (99 atoms): 275 to 479 s each on 16 vCPUs (AMD EPYC, Intel Xeon).", "melt and quench of the insulator on the channel with PET-MAD, 10 runs (275 atoms): 544 to 1,701 s each on 16 vCPUs (AMD EPYC, Intel Xeon).", "r²SCAN relaxation of the stack in the DFT code, 10 runs (365 atoms): 399 to 1,304 s each on 16 vCPUs (Intel Xeon)."]}